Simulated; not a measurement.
{"formula": "Rb5NpO6", "space_group": "C2/m", "property": "Bader charges", "method": {"name": "r²SCAN, with Bader's analysis of the density", "program": "our DFT code", "known_error": "In our tests on over 100 crystals, our DFT code's and VASP's mean charges of an element differed by 0.01 e in the median, and by about 0.3 e at most, in perchlorates, where our DFT code's match a calculation with all the electrons."}, "notes": ["A Bader charge is not an oxidation state: in a salt it's usually smaller, and in an alloy it also counts how the atoms share the space.", "Our own script averages the atoms' charges, and gives any maximum of the density on a bond between two like atoms of a non-metal or metalloid to those atoms.", "The values leave out spin–orbit coupling.", "The remaining notes are on the crystal's structure and ground state.", "Where empty 5f levels set the gap, that in r²SCAN can be far narrower than a hybrid functional's, and we haven't tested it against measurement.", "With spin–orbit coupling a gap in r²SCAN is usually too narrow, so it needn't be nearer the real one than the gap without."], "values": {"mean_charges_e": {"Rb": 0.83, "Np": 2.86, "O": -1.17}, "mean_basin_volumes_Å3": {"Rb": 26.2, "Np": 13.4, "O": 16.8}}, "structure": {"cell": {"a": 6.809, "b": 11.644, "c": 6.607, "beta": 110.34}, "sites": [["Rb", "2a", 0, 0, 0], ["Rb", "4g", 0, 0.3308, 0], ["Rb", "4h", 0, 0.1658, 0.5], ["Np", "2d", 0, 0.5, 0.5], ["O", "4i", 0.3216, 0, 0.6905], ["O", "8j", 0.1862, 0.3769, 0.6924]], "relaxed_in": "r²SCAN", "starting_structure": "a calculated one from the Alexandria database"}, "ground_state": {"method": "r²SCAN", "program": "our DFT code", "energy_above_hull_meV_per_atom": 0, "magnetic_order": "none"}, "run_times": {"this_property": ["Our DFT code, r²SCAN single point with Bader charges (12 atoms, 180 k-points): 14 s on 4 vCPUs (AMD EPYC)."]}}